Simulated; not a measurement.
{"material": "amorphous Ta₀.₆Hf₀.₄O₂.₃ on Ge₇Sn", "family": "amorphous insulators on silicon, germanium and other cubic channels", "design": {"channel": "Ge7Sn", "host": "Ta", "guest": "Hf", "share": 0.4, "nitrogen": 0}, "what": "one periodic stack of amorphous Ta₀.₆Hf₀.₄O₂.₃ and Ge₇Sn(001), with two interfaces", "formula": "Hf16Sn12Ta24Ge76O108", "method": "A stack is periodic, with two abrupt interfaces on Ge₇Sn(001), and has no native oxide, interlayer, hydrogen or fixed charge. The insulator has just enough extra anions to take the electrons of the faces' cut bonds. The channel is an unstrained, ordered cell of eight atoms, and not a random alloy. The insulator was melted and quenched between the faces by the learned potential PET-MAD, with every mass set to 25 u, under restraints that keep the channel whole, its back bonds free of anions, the anions apart and the film unpolarised. Then r²SCAN relaxed it for up to about eight steps at one k-point, with the channel's inner planes held, and lined up the two sides by the potentials at their atoms. The insulator's edges are medians over 6 cells of the glass alone, which PET-MAD quenched and r²SCAN relaxed. They are from PBE0 with 1/ε∞ of exact exchange, in one snapshot of PET-MAD's zero-point and 300 K vibrations. The channel's edges are HSE06's at r²SCAN's lattice, with the valence edge raised as spin–orbit coupling raises r²SCAN's. The code is our DFT code, but for the channel's lattice and spin–orbit shift and the glass's ε∞, which are VASP's.", "check_against_measurements": {"summary": "This method failed its check, against internal photoemission from one group on 12 channels and photoemission from seven groups on silicon. Between channels, a change in the insulator's conduction edge over the channel's valence edge was 0.68 eV off (root mean square), where 0.5 was allowed and predicting no change gives 0.70. A change of insulator was 0.69 eV off for electrons, against 0.64, and 0.87 for holes, against 0.92. Without silica, both were about twice as far off as predicting no change. Against internal photoemission, the conduction edges of insulators other than silica lay 0.5 eV too low on silicon, on average, and 0.5 eV too high on germanium. Barriers for holes were 0.7 eV too high on average, and Al₂O₃'s and HfO₂'s on silicon 0.9 to 2.3 eV too high. Nine of the alloy channels weren't compared, SiGe among them. The channel's gap, which the barrier for electrons subtracts, is unchecked, as are the density, the permittivity and the bonds.", "properties": {}}, "caveats": ["The potential feels no long-range field, and it sets where the ions near the interface end up, and so the interface's dipole. Melting eight pairs again in r²SCAN moved their mean barriers by up to 0.7 eV, and the standard errors leave that out.", "A stack has a gap if r²SCAN gives it over 0.3 eV at its one k-point. The others are averaged in, and the mean is unsound if they are the majority.", "By our own rule, a cell is partly crystallised if its cations' strongest Bragg peak is over half a perfect crystal's. Glassy ones have 0.15 to 0.4 of it, and some lie between.", "The hybrid's gaps of these glasses can miss those of real films by about 2 eV either way. Silica's is 9.9 eV against a measured 8.9 (Afanas'ev and Stesmans, 2000)."], "caution": "Some of these results are doubtful; see the notes after them.", "this_stack": {"electron_barrier_ev": 2.196, "hole_barrier_ev": 3.416, "r2scan_gap_at_one_k_point_ev": 0.378}, "mean_of_all_stacks": {"electron_barrier_ev": 2.218, "hole_barrier_ev": 3.394, "percent_with_a_gap": 80.0}, "partly_crystallised": false, "strongest_bragg_peak_of_the_cations": 0.257, "mean_atom_of_the_channel_faces": {"bonds_to_insulator_anions": 2.062, "bonds_to_insulator_cations": 0.0, "bonds_along_the_face": 0.0, "share_with_under_four_bonds": 0.0}, "largest_force_left_ev_angstrom": 0.305, "quench_ps": 13.8, "structure_from_learned_potential": {"lattice_angstrom": [[11.592, 0.0, 0.0], [0.0, 11.592, 0.0], [0.0, 0.0, 32.963]], "sites_fractional": [["Ge", 0.0351, 0.0188, 0.4466], ["Ge", 0.2232, 0.2406, 0.4362], ["Ge", 0.0501, 0.514, 0.445], ["Ge", 0.2418, 0.7348, 0.452], ["Ge", 0.5357, 0.0252, 0.4419], ["Ge", 0.7301, 0.2345, 0.4394], ["Ge", 0.5259, 0.5081, 0.4415], ["Ge", 0.7216, 0.7291, 0.4495], ["Ge", 0.1242, 0.3784, 0.3919], ["Sn", 0.3801, 0.1251, 0.3972], ["Ge", 0.1324, 0.87, 0.4028], ["Sn", 0.3746, 0.6268, 0.3999], ["Ge", 0.628, 0.3731, 0.3955], ["Sn", 0.8833, 0.1195, 0.3987], ["Ge", 0.6297, 0.8741, 0.4], ["Sn", 0.8826, 0.6235, 0.4054], ["Ge", 0.0002, 0.254, 0.3509], ["Ge", 0.2467, 0.9926, 0.354], ["Ge", 0.004, 0.7545, 0.3558], ["Ge", 0.2511, 0.499, 0.3512], ["Ge", 0.5036, 0.2563, 0.3512], ["Ge", 0.7497, 0.9934, 0.3533], ["Ge", 0.5045, 0.7557, 0.3538], ["Ge", 0.7533, 0.5002, 0.3542], ["Ge", 0.125, 0.125, 0.3092], ["Ge", 0.375, 0.375, 0.3092], ["Ge", 0.125, 0.625, 0.3092], ["Ge", 0.375, 0.875, 0.3092], ["Ge", 0.625, 0.125, 0.3092], ["Ge", 0.875, 0.375, 0.3092], ["Ge", 0.625, 0.625, 0.3092], ["Ge", 0.875, 0.875, 0.3092], ["Ge", 0.0041, 0.9959, 0.2667], ["Ge", 0.2459, 0.2541, 0.2667], ["Ge", 0.0041, 0.4959, 0.2667], ["Ge", 0.2459, 0.7541, 0.2667], ["Ge", 0.5041, 0.9959, 0.2667], ["Ge", 0.7459, 0.2541, 0.2667], ["Ge", 0.5041, 0.4959, 0.2667], ["Ge", 0.7459, 0.7541, 0.2667], ["Ge", 0.125, 0.375, 0.2213], ["Sn", 0.375, 0.125, 0.2213], ["Ge", 0.125, 0.875, 0.2213], ["Sn", 0.375, 0.625, 0.2213], ["Ge", 0.625, 0.375, 0.2213], ["Sn", 0.875, 0.125, 0.2213], ["Ge", 0.625, 0.875, 0.2213], ["Sn", 0.875, 0.625, 0.2213], ["Ge", 0.0041, 0.2541, 0.1758], ["Ge", 0.2459, 0.9959, 0.1758], ["Ge", 0.0041, 0.7541, 0.1758], ["Ge", 0.2459, 0.4959, 0.1758], ["Ge", 0.5041, 0.2541, 0.1758], ["Ge", 0.7459, 0.9959, 0.1758], ["Ge", 0.5041, 0.7541, 0.1758], ["Ge", 0.7459, 0.4959, 0.1758], ["Ge", 0.125, 0.125, 0.1333], ["Ge", 0.375, 0.375, 0.1333], ["Ge", 0.125, 0.625, 0.1333], ["Ge", 0.375, 0.875, 0.1333], ["Ge", 0.625, 0.125, 0.1333], ["Ge", 0.875, 0.375, 0.1333], ["Ge", 0.625, 0.625, 0.1333], ["Ge", 0.875, 0.875, 0.1333], ["Ge", 0.003, 0.9981, 0.0891], ["Ge", 0.2434, 0.254, 0.0905], ["Ge", 0.9969, 0.5076, 0.0925], ["Ge", 0.2451, 0.7528, 0.0896], ["Ge", 0.4988, 0.0021, 0.092], ["Ge", 0.7428, 0.2466, 0.0888], ["Ge", 0.5007, 0.4964, 0.0893], ["Ge", 0.7396, 0.761, 0.09], ["Ge", 0.1153, 0.3837, 0.0506], ["Sn", 0.4077, 0.1623, 0.0462], ["Ge", 0.1354, 0.8879, 0.0444], ["Sn", 0.3619, 0.6118, 0.0428], ["Ge", 0.6111, 0.3646, 0.0432], ["Sn", 0.8665, 0.1161, 0.0408], ["Ge", 0.6181, 0.8855, 0.0455], ["Sn", 0.8703, 0.6352, 0.0455], ["Ge", 0.9718, 0.2895, 0.0078], ["Ge", 0.2926, 0.9995, 0.0067], ["Ge", 0.0222, 0.7483, 0.0021], ["Ge", 0.2447, 0.4616, 0.9976], ["Ge", 0.4834, 0.3363, 0.9769], ["Ge", 0.7397, 0.9856, 0.9915], ["Ge", 0.478, 0.7717, 0.0057], ["Ge", 0.761, 0.475, 0.0058], ["O", 0.6135, 0.0213, 0.8066], ["Ta", 0.8124, 0.2629, 0.8259], ["O", 0.0623, 0.0156, 0.6741], ["Ta", 0.9144, 0.5158, 0.7615], ["O", 0.8416, 0.1818, 0.6381], ["O", 0.175, 0.4726, 0.6685], ["O", 0.6991, 0.8382, 0.9019], ["O", 0.4006, 0.1041, 0.6348], ["O", 0.542, 0.9784, 0.6674], ["O", 0.3435, 0.2117, 0.7045], ["O", 0.8563, 0.9312, 0.6787], ["Ta", 0.1236, 0.6218, 0.9308], ["Ta", 0.4118, 0.068, 0.6936], ["O", 0.8974, 0.9412, 0.9019], ["O", 0.449, 0.9365, 0.9167], ["O", 0.6915, 0.5362, 0.8809], ["O", 0.3058, 0.3121, 0.6324], ["O", 0.1229, 0.6773, 0.8761], ["O", 0.8671, 0.3975, 0.8581], ["O", 0.8044, 0.656, 0.593], ["Ta", 0.9922, 0.9217, 0.7146], ["Ta", 0.7373, 0.3136, 0.626], ["Ta", 0.6793, 0.3976, 0.7338], ["Ta", 0.0128, 0.2058, 0.7538], ["O", 0.6761, 0.9348, 0.6133], ["O", 0.4869, 0.4298, 0.9339], ["O", 0.0269, 0.5159, 0.82], ["O", 0.7836, 0.3261, 0.5716], ["Ta", 0.7035, 0.885, 0.67], ["Hf", 0.9814, 0.0255, 0.8542], ["O", 0.8552, 0.1873, 0.7785], ["O", 0.0279, 0.4208, 0.4864], ["Hf", 0.0473, 0.4351, 0.6256], ["O", 0.996, 0.9863, 0.4963], ["O", 0.7448, 0.7585, 0.5031], ["O", 0.5079, 0.3375, 0.573], ["Ta", 0.4392, 0.0976, 0.9137], ["Ta", 0.1621, 0.1733, 0.93], ["O", 0.423, 0.8843, 0.791], ["O", 0.4644, 0.6682, 0.8835], ["O", 0.1691, 0.1977, 0.7686], ["O", 0.3097, 0.3954, 0.5527], ["O", 0.0064, 0.0328, 0.755], ["O", 0.1923, 0.8682, 0.7842], ["O", 0.3168, 0.9479, 0.7076], ["O", 0.6335, 0.1312, 0.4603], ["O", 0.7852, 0.4013, 0.7803], ["Ta", 0.8499, 0.7992, 0.8074], ["O", 0.6064, 0.5585, 0.5491], ["Ta", 0.3029, 0.3686, 0.6868], ["O", 0.507, 0.0732, 0.7416], ["O", 0.9912, 0.6014, 0.6514], ["Ta", 0.048, 0.3876, 0.8575], ["O", 0.4602, 0.0818, 0.5618], ["O", 0.8388, 0.6288, 0.932], ["O", 0.016, 0.8538, 0.8326], ["O", 0.0072, 0.5027, 0.9025], ["Hf", 0.5714, 0.5718, 0.9234], ["O", 0.622, 0.1807, 0.6182], ["O", 0.2631, 0.417, 0.7417], ["Hf", 0.1736, 0.505, 0.7808], ["Ta", 0.8449, 0.8013, 0.9237], ["O", 0.2985, 0.6611, 0.717], ["O", 0.8495, 0.6288, 0.7956], ["O", 0.0532, 0.4414, 0.5667], ["O", 0.6269, 0.6109, 0.4607], ["O", 0.8695, 0.3821, 0.9823], ["O", 0.4317, 0.863, 0.5827], ["O", 0.8414, 0.5297, 0.5192], ["O", 0.0563, 0.5841, 0.741], ["O", 0.0572, 0.0794, 0.9083], ["O", 0.2176, 0.1977, 0.5535], ["Ta", 0.4611, 0.4679, 0.5448], ["O", 0.67, 0.9118, 0.7258], ["Ta", 0.1718, 0.7835, 0.8328], ["O", 0.0143, 0.7614, 0.9458], ["O", 0.7105, 0.3111, 0.6889], ["O", 0.568, 0.2961, 0.756], ["O", 0.3734, 0.8771, 0.9894], ["O", 0.4886, 0.6896, 0.6498], ["Hf", 0.3754, 0.719, 0.6083], ["O", 0.6666, 0.5424, 0.9717], ["O", 0.7045, 0.0432, 0.9437], ["O", 0.3084, 0.7888, 0.4955], ["Hf", 0.0843, 0.0752, 0.5392], ["O", 0.8689, 0.7188, 0.8643], ["O", 0.477, 0.4489, 0.4883], ["O", 0.3329, 0.3327, 0.9893], ["O", 0.828, 0.1399, 0.8656], ["O", 0.8833, 0.4111, 0.6382], ["O", 0.1399, 0.1283, 0.4612], ["O", 0.0128, 0.0549, 0.5926], ["O", 0.079, 0.266, 0.6279], ["Hf", 0.364, 0.2356, 0.5843], ["O", 0.8197, 0.9471, 0.8317], ["O", 0.6536, 0.2473, 0.8252], ["O", 0.6813, 0.7911, 0.801], ["Hf", 0.3156, 0.8181, 0.7482], ["Ta", 0.9942, 0.1374, 0.6418], ["Hf", 0.4698, 0.6222, 0.7027], ["Ta", 0.8497, 0.5635, 0.8808], ["O", 0.5635, 0.1036, 0.8794], ["O", 0.1009, 0.8034, 0.7083], ["O", 0.3962, 0.1794, 0.8113], ["O", 0.8177, 0.8546, 0.9777], ["O", 0.2891, 0.8381, 0.8668], ["O", 0.107, 0.6222, 0.9916], ["O", 0.1428, 0.0555, 0.8366], ["O", 0.4944, 0.7675, 0.7355], ["O", 0.2528, 0.3322, 0.4764], ["Ta", 0.3873, 0.7824, 0.9107], ["O", 0.2724, 0.0671, 0.9566], ["O", 0.0078, 0.3744, 0.762], ["O", 0.5974, 0.5335, 0.73], ["O", 0.7239, 0.7281, 0.669], ["O", 0.2626, 0.7145, 0.9371], ["O", 0.2355, 0.655, 0.8023], ["Ta", 0.7446, 0.6337, 0.5415], ["O", 0.5059, 0.7214, 0.9546], ["O", 0.8248, 0.5183, 0.7138], ["O", 0.997, 0.2147, 0.6998], ["O", 0.2216, 0.9758, 0.5397], ["O", 0.2251, 0.7079, 0.6349], ["O", 0.4901, 0.1919, 0.956], ["Hf", 0.8087, 0.5779, 0.6492], ["Hf", 0.7141, 0.0075, 0.8837], ["Ta", 0.5776, 0.8849, 0.7727], ["O", 0.3082, 0.1634, 0.8884], ["O", 0.0771, 0.2323, 0.973], ["Hf", 0.1381, 0.6498, 0.6818], ["O", 0.7881, 0.3052, 0.4813], ["Hf", 0.2272, 0.1953, 0.8247], ["O", 0.1395, 0.3052, 0.8964], ["Hf", 0.8875, 0.3592, 0.5243], ["Ta", 0.5479, 0.0428, 0.6094], ["O", 0.4286, 0.4593, 0.6824], ["O", 0.3896, 0.6011, 0.5673], ["Hf", 0.3734, 0.922, 0.5291], ["O", 0.1473, 0.6182, 0.4667], ["Hf", 0.1575, 0.3472, 0.5269], ["O", 0.0048, 0.2407, 0.8336], ["O", 0.4806, 0.9649, 0.4856], ["O", 0.0112, 0.2362, 0.5288], ["Ta", 0.5414, 0.1644, 0.7907], ["O", 0.2107, 0.4885, 0.9451], ["O", 0.6809, 0.4691, 0.6339], ["O", 0.8988, 0.8289, 0.7552], ["O", 0.1947, 0.3777, 0.8259]]}, "structure_after_r2scan": {"lattice_angstrom": [[11.592, 0.0, 0.0], [0.0, 11.592, 0.0], [0.0, 0.0, 32.963]], "sites_fractional": [["Ge", 0.0339, 0.0212, 0.4429], ["Ge", 0.222, 0.2449, 0.4331], ["Ge", 0.0476, 0.5175, 0.4397], ["Ge", 0.2395, 0.7344, 0.4486], ["Ge", 0.5344, 0.0217, 0.441], ["Ge", 0.7248, 0.2318, 0.4375], ["Ge", 0.5272, 0.5152, 0.4393], ["Ge", 0.7225, 0.7367, 0.4445], ["Ge", 0.1239, 0.3799, 0.3893], ["Sn", 0.3799, 0.1259, 0.398], ["Ge", 0.1333, 0.873, 0.4016], ["Sn", 0.3761, 0.6288, 0.3984], ["Ge", 0.6258, 0.3739, 0.3954], ["Sn", 0.8805, 0.1224, 0.3975], ["Ge", 0.6281, 0.8778, 0.3975], ["Sn", 0.8807, 0.6273, 0.403], ["Ge", 0.9999, 0.2544, 0.3495], ["Ge", 0.2489, 0.9945, 0.353], ["Ge", 0.0056, 0.7566, 0.3541], ["Ge", 0.2526, 0.4999, 0.3497], ["Ge", 0.5027, 0.2556, 0.3508], ["Ge", 0.7503, 0.9946, 0.3515], ["Ge", 0.5049, 0.7568, 0.352], ["Ge", 0.7518, 0.499, 0.3532], ["Ge", 0.125, 0.125, 0.3092], ["Ge", 0.375, 0.375, 0.3092], ["Ge", 0.125, 0.625, 0.3092], ["Ge", 0.375, 0.875, 0.3092], ["Ge", 0.625, 0.125, 0.3092], ["Ge", 0.875, 0.375, 0.3092], ["Ge", 0.625, 0.625, 0.3092], ["Ge", 0.875, 0.875, 0.3092], ["Ge", 0.0041, 0.9959, 0.2667], ["Ge", 0.2459, 0.2541, 0.2667], ["Ge", 0.0041, 0.4959, 0.2667], ["Ge", 0.2459, 0.7541, 0.2667], ["Ge", 0.5041, 0.9959, 0.2667], ["Ge", 0.7459, 0.2541, 0.2667], ["Ge", 0.5041, 0.4959, 0.2667], ["Ge", 0.7459, 0.7541, 0.2667], ["Ge", 0.125, 0.375, 0.2213], ["Sn", 0.375, 0.125, 0.2213], ["Ge", 0.125, 0.875, 0.2213], ["Sn", 0.375, 0.625, 0.2213], ["Ge", 0.625, 0.375, 0.2213], ["Sn", 0.875, 0.125, 0.2213], ["Ge", 0.625, 0.875, 0.2213], ["Sn", 0.875, 0.625, 0.2213], ["Ge", 0.0041, 0.2541, 0.1758], ["Ge", 0.2459, 0.9959, 0.1758], ["Ge", 0.0041, 0.7541, 0.1758], ["Ge", 0.2459, 0.4959, 0.1758], ["Ge", 0.5041, 0.2541, 0.1758], ["Ge", 0.7459, 0.9959, 0.1758], ["Ge", 0.5041, 0.7541, 0.1758], ["Ge", 0.7459, 0.4959, 0.1758], ["Ge", 0.125, 0.125, 0.1333], ["Ge", 0.375, 0.375, 0.1333], ["Ge", 0.125, 0.625, 0.1333], ["Ge", 0.375, 0.875, 0.1333], ["Ge", 0.625, 0.125, 0.1333], ["Ge", 0.875, 0.375, 0.1333], ["Ge", 0.625, 0.625, 0.1333], ["Ge", 0.875, 0.875, 0.1333], ["Ge", 0.0058, 0.9959, 0.0899], ["Ge", 0.2459, 0.2509, 0.0908], ["Ge", 0.9987, 0.5055, 0.0919], ["Ge", 0.2456, 0.7518, 0.0892], ["Ge", 0.4982, 0.0001, 0.0927], ["Ge", 0.7423, 0.244, 0.0889], ["Ge", 0.5018, 0.4934, 0.0893], ["Ge", 0.742, 0.7585, 0.0902], ["Ge", 0.1163, 0.3777, 0.0503], ["Sn", 0.4136, 0.1623, 0.0475], ["Ge", 0.1381, 0.8896, 0.0437], ["Sn", 0.3635, 0.6092, 0.042], ["Ge", 0.6025, 0.3524, 0.0435], ["Sn", 0.873, 0.1162, 0.0416], ["Ge", 0.6168, 0.882, 0.0465], ["Sn", 0.8675, 0.6295, 0.0441], ["Ge", 0.9764, 0.2857, 0.0051], ["Ge", 0.3002, 0.0017, 0.007], ["Ge", 0.026, 0.7432, 0.0047], ["Ge", 0.2467, 0.4554, 0.9986], ["Ge", 0.4836, 0.3376, 0.9755], ["Ge", 0.7456, 0.9805, 0.9962], ["Ge", 0.4773, 0.7705, 0.0059], ["Ge", 0.7568, 0.4635, 0.0071], ["O", 0.6228, 0.0274, 0.7937], ["Ta", 0.8302, 0.2616, 0.8225], ["O", 0.0303, 0.0118, 0.6663], ["Ta", 0.9267, 0.5209, 0.7566], ["O", 0.8482, 0.1902, 0.6352], ["O", 0.1708, 0.4853, 0.6648], ["O", 0.7036, 0.8457, 0.9044], ["O", 0.3996, 0.1259, 0.6287], ["O", 0.5307, 0.9962, 0.6639], ["O", 0.3351, 0.2415, 0.6958], ["O", 0.8144, 0.9446, 0.6806], ["Ta", 0.126, 0.6186, 0.9327], ["Ta", 0.4056, 0.0958, 0.6889], ["O", 0.9063, 0.9361, 0.9074], ["O", 0.4487, 0.9321, 0.9154], ["O", 0.6883, 0.5265, 0.8821], ["O", 0.3162, 0.3355, 0.6231], ["O", 0.121, 0.6747, 0.8778], ["O", 0.8726, 0.3971, 0.8586], ["O", 0.8087, 0.659, 0.5866], ["Ta", 0.9626, 0.9329, 0.7106], ["Ta", 0.7393, 0.3193, 0.6217], ["Ta", 0.6899, 0.4108, 0.7304], ["Ta", 0.033, 0.2086, 0.7505], ["O", 0.6568, 0.9258, 0.6103], ["O", 0.4746, 0.4296, 0.9321], ["O", 0.0264, 0.5146, 0.8138], ["O", 0.7887, 0.3297, 0.568], ["Ta", 0.6753, 0.8764, 0.6668], ["Hf", 0.9916, 0.0087, 0.8571], ["O", 0.8724, 0.1912, 0.7736], ["O", 0.0261, 0.4252, 0.4814], ["Hf", 0.0457, 0.4458, 0.6205], ["O", 0.9952, 0.9913, 0.493], ["O", 0.751, 0.7695, 0.4972], ["O", 0.5109, 0.3461, 0.5665], ["Ta", 0.4493, 0.0939, 0.9132], ["Ta", 0.1722, 0.1695, 0.9276], ["O", 0.4213, 0.9308, 0.785], ["O", 0.4716, 0.6664, 0.8826], ["O", 0.1873, 0.2111, 0.7682], ["O", 0.3087, 0.4163, 0.5471], ["O", 0.025, 0.039, 0.7473], ["O", 0.1915, 0.8538, 0.7831], ["O", 0.3085, 0.9781, 0.7051], ["O", 0.6303, 0.1289, 0.4598], ["O", 0.805, 0.4065, 0.777], ["Ta", 0.8467, 0.8028, 0.8079], ["O", 0.6079, 0.5754, 0.5433], ["Ta", 0.3088, 0.3968, 0.675], ["O", 0.5053, 0.1193, 0.7327], ["O", 0.9898, 0.6093, 0.6456], ["Ta", 0.0559, 0.4014, 0.8539], ["O", 0.4616, 0.0889, 0.5573], ["O", 0.8344, 0.6255, 0.9354], ["O", 0.0176, 0.8436, 0.8323], ["O", 0.0111, 0.5013, 0.9024], ["Hf", 0.5684, 0.5656, 0.9238], ["O", 0.6284, 0.1838, 0.6133], ["O", 0.3097, 0.4598, 0.7338], ["Hf", 0.1847, 0.4931, 0.7721], ["Ta", 0.8442, 0.7963, 0.9268], ["O", 0.2825, 0.6958, 0.7141], ["O", 0.8698, 0.6481, 0.7856], ["O", 0.0488, 0.4522, 0.5618], ["O", 0.63, 0.6183, 0.4569], ["O", 0.8709, 0.3786, 0.9821], ["O", 0.4216, 0.8702, 0.5835], ["O", 0.8382, 0.5333, 0.5116], ["O", 0.068, 0.5905, 0.7358], ["O", 0.0832, 0.0553, 0.9092], ["O", 0.2218, 0.2115, 0.5474], ["Ta", 0.4616, 0.4834, 0.5438], ["O", 0.6272, 0.8868, 0.7229], ["Ta", 0.1738, 0.763, 0.8313], ["O", 0.0148, 0.7527, 0.9479], ["O", 0.706, 0.3211, 0.6853], ["O", 0.5852, 0.3155, 0.7587], ["O", 0.3746, 0.8762, 0.9886], ["O", 0.4889, 0.7352, 0.6649], ["Hf", 0.3874, 0.7308, 0.6157], ["O", 0.6642, 0.5241, 0.9704], ["O", 0.7158, 0.0458, 0.9489], ["O", 0.3054, 0.7806, 0.4938], ["Hf", 0.0893, 0.0871, 0.5323], ["O", 0.8606, 0.7051, 0.8643], ["O", 0.4713, 0.4693, 0.4868], ["O", 0.3329, 0.327, 0.9883], ["O", 0.8575, 0.1406, 0.864], ["O", 0.8844, 0.4158, 0.6351], ["O", 0.135, 0.1347, 0.4578], ["O", 0.0262, 0.0707, 0.5872], ["O", 0.0881, 0.2804, 0.6235], ["Hf", 0.3687, 0.2432, 0.5766], ["O", 0.823, 0.9457, 0.8373], ["O", 0.6723, 0.2376, 0.8227], ["O", 0.6802, 0.7892, 0.8067], ["Hf", 0.3172, 0.8476, 0.7458], ["Ta", 0.0004, 0.1498, 0.6366], ["Hf", 0.4491, 0.6239, 0.7091], ["Ta", 0.8452, 0.5558, 0.8847], ["O", 0.5775, 0.0921, 0.8796], ["O", 0.0545, 0.8061, 0.7022], ["O", 0.4067, 0.1926, 0.8108], ["O", 0.8172, 0.8469, 0.9803], ["O", 0.2938, 0.822, 0.8637], ["O", 0.1154, 0.6207, 0.9936], ["O", 0.1327, 0.0738, 0.833], ["O", 0.4715, 0.7463, 0.7532], ["O", 0.2539, 0.3391, 0.4724], ["Ta", 0.3912, 0.7773, 0.9097], ["O", 0.2861, 0.0742, 0.9567], ["O", 0.0355, 0.3849, 0.7526], ["O", 0.5926, 0.5362, 0.7259], ["O", 0.7288, 0.7265, 0.6644], ["O", 0.2667, 0.7077, 0.9363], ["O", 0.2304, 0.6342, 0.8036], ["Ta", 0.7485, 0.6424, 0.5347], ["O", 0.5075, 0.7182, 0.9549], ["O", 0.8287, 0.5219, 0.7102], ["O", 0.0255, 0.217, 0.6958], ["O", 0.23, 0.9911, 0.5292], ["O", 0.2286, 0.7205, 0.6334], ["O", 0.5006, 0.1941, 0.9537], ["Hf", 0.8096, 0.5845, 0.6423], ["Hf", 0.7336, 0.0146, 0.8892], ["Ta", 0.5734, 0.8763, 0.7752], ["O", 0.3211, 0.1559, 0.8862], ["O", 0.0758, 0.2359, 0.9662], ["Hf", 0.13, 0.6664, 0.6787], ["O", 0.7858, 0.3032, 0.4789], ["Hf", 0.2351, 0.2079, 0.8265], ["O", 0.1483, 0.2845, 0.8858], ["Hf", 0.8875, 0.3648, 0.5193], ["Ta", 0.5441, 0.0501, 0.6055], ["O", 0.4234, 0.502, 0.6653], ["O", 0.4086, 0.6067, 0.5777], ["Hf", 0.3717, 0.9131, 0.526], ["O", 0.144, 0.6193, 0.4626], ["Hf", 0.1581, 0.3615, 0.522], ["O", 0.0122, 0.2708, 0.8231], ["O", 0.4853, 0.9531, 0.4845], ["O", 0.0145, 0.2459, 0.5239], ["Ta", 0.548, 0.1742, 0.7863], ["O", 0.2057, 0.4801, 0.9466], ["O", 0.6818, 0.4735, 0.6271], ["O", 0.8728, 0.8666, 0.7577], ["O", 0.2069, 0.3902, 0.8231]]}, "definitions": "The barrier for holes is the channel's valence edge less the insulator's, and that for electrons is the insulator's conduction edge less the channel's. By our own rule, the glass's valence edge passes over one filled level for every 20 anions, which in oxides usually puts it 0.2 to 0.7 eV under the highest, and with nitrogen can put it further. Its conduction edge passes over up to as many empty levels that are spread over fewer than ten atoms.", "notes_on_the_results": {"caveats": ["The channel has next to no gap in this calculation, and any that the real one has would lower the barrier for electrons."]}, "run_times": ["r²SCAN and HSE06 on the channel's crystal in our DFT code (8 atoms): 55 s on 16 vCPUs (Intel Xeon).", "melt, quench and vibrations of the glass with PET-MAD, 6 runs (99 atoms): 2,014 to 2,420 s each on 4 vCPUs (AMD EPYC).", "r²SCAN relaxation of the glass in our DFT code, 6 runs (99 atoms): 110 to 450 s each on 16 vCPUs (AMD EPYC, Intel Xeon).", "levels of the glass in our DFT code, once with HSE06 and twice with dielectric-dependent PBE0, 6 runs (99 atoms): 310 to 580 s each on 16 vCPUs (AMD EPYC, Intel Xeon).", "melt and quench of the insulator on the channel with PET-MAD, 10 runs (236 atoms): 723 to 1,510 s each on 16 vCPUs (AMD EPYC).", "r²SCAN relaxation of the stack in our DFT code, 10 runs (236 atoms): 329 to 1,243 s each on 16 vCPUs (Intel Xeon)."]}